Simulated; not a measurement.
{"formula": "MnPd3", "space_group": "I4/mmm", "property": "relaxed structure and formation energy", "method": {"name": "r²SCAN", "program": "dft", "known_error": "On magnetic metals in our tests, it missed measured formation enthalpies by 0.08 eV per atom and volumes by 2% on average. Its competing phases and elements may have used any of our builds. Put on one zero, their energies agreed within 0.13 meV per atom in nine of ten, but about one magnetic run in fifty ended in another state."}, "notes": ["A learned potential took the relaxation's first steps, and DFT finished it. No distortion of lower symmetry was looked for, except any that an order of spins or orbitals brings, so the crystal may be unstable against one.", "The hull is built from a list of measured and predicted phases of these elements, in the same method. Most of those were relaxed by a learned potential and then loosely by DFT, which in a few left the potential's cell as it was.", "In our tests the cohesive energies of 22 transition metals missed by 0.4 eV per atom on average, and a compound carries its elements' errors in proportion.", "The states at the Fermi level are averaged over about 0.1 eV.", "A label such as Pd1 counts that element's sites, in the structure's order.", "A crystal with this formula and space group has been made, but this one began from another, predicted structure, and needn't have the same arrangement of atoms.", "r²SCAN can give a metal moments that are too large, or that the real one lacks, and can choose the wrong order."], "values": {"formation_energy_eV_per_atom": -0.35, "energy_above_hull_meV_per_atom": 15, "cohesive_energy_eV_per_atom": 4.23, "band_gap_eV": 0.0, "states_at_fermi_level_per_eV_per_atom": 0.65, "unenhanced_sommerfeld_coefficient_mJ_per_K2_per_mol_of_atoms": 1.52, "density_g_per_cm3": 10.41, "volume_Å3_per_atom": 14.92, "magnetic_order": "antiferromagnetic", "kind_of_order_is_decided_in_this_method": true, "net_moment_μB_per_formula_unit": 0.0, "dimensions_of_bonding": 3, "is_polar": false, "nearest_neighbours_Å": {"Mn–Pd": 2.76, "Pd–Pd": 2.76}, "neighbours": {"Mn": "12 Pd at 2.76 Å [cuboctahedron]", "Pd1": "8 Pd at 2.76 Å and 4 Mn at 2.76 Å [cuboctahedron]", "Pd2": "4 Mn at 2.76 Å and 8 Pd at 2.76 Å [cuboctahedron]"}, "shortest_distances_of_other_pairs_Å": {"Mn–Mn": 3.91}, "lowest_mixture_of_other_formulas": [{"formula": "Mn3Pd11", "space_group": "Cmmm", "share_of_atoms": 0.7, "formation_energy_eV_per_atom": -0.321, "structure_is_from": "our own calculations"}, {"formula": "MnPd2", "space_group": "Pnma", "share_of_atoms": 0.3, "formation_energy_eV_per_atom": -0.454, "structure_is_from": "the Materials Project"}], "energy_above_that_mixture_meV_per_atom": 11}, "structure": {"cell": {"a": 3.909, "c": 7.81}, "sites": [["Mn", "2a", 0, 0, 0], ["Pd", "2b", 0, 0, 0.5], ["Pd", "4d", 0, 0.5, 0.25]], "relaxed_in": "r²SCAN", "before_relaxation": {"source": "a calculated one from the Alexandria database", "space_group": "I4/mmm", "cell": {"a": 3.955, "c": 7.807}, "sites": [["Mn", "2a", 0, 0, 0], ["Pd", "2b", 0, 0, 0.5], ["Pd", "4d", 0, 0.5, 0.25]]}}, "notes_on_the_results": {"notes": ["The formation energy is relative to antiferromagnetic δ-Mn (lower in r²SCAN than its usual form) and fcc Pd (ferromagnetic in r²SCAN, unlike the real metal; the moments lower that metal by about 10 meV per Pd atom).", "The crystal lies 15 meV per atom above another structure of this formula, a measured one (COD 1523902) in space group I4/mmm too but with its atoms arranged differently. That structure has a formation energy of −0.364 eV per atom and 14.9 Å³ per atom, and is listed with 8 atoms in its primitive cell. On its own mesh of k-points, that structure's gap is zero in r²SCAN.", "The relaxed crystal is itself among the listed phases."]}, "run_times": {"relaxation_and_ground_state": ["The learned potential PET-OMat, first guess at the structure, which DFT may not use (4 atoms): 10 s on 4 vCPUs (AMD EPYC).", "r²SCAN single point, 9 runs (spin-polarised): from 5 s (4 atoms, 128 k-points) to 21 s (8 atoms, 810 k-points) on 4 vCPUs (AMD EPYC), summing to 1.8 min.", "r²SCAN single point, 2 runs (spin-polarised, light settings): 9 s (8 atoms, 500 k-points) and 15 s (16 atoms, 256 k-points) on 16 vCPUs (AMD EPYC).", "r²SCAN relaxation (4 atoms, 600 k-points, spin-polarised, 7 steps): 15 s on 4 vCPUs (AMD EPYC).", "r²SCAN relaxation, 3 runs (spin-polarised): from 13 s (8 atoms, 294 k-points, 6 steps) to 15 s (8 atoms, 810 k-points, 4 steps) on 16 vCPUs (AMD EPYC), summing to 42 s.", "r²SCAN single point with band energies (8 atoms, 810 k-points, bands at 186 k-points, spin-polarised): 11 s on 16 vCPUs (AMD EPYC).", "Together these used 29 vCPU-minutes."]}}